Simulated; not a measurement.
{"formula": "K3AgNp2S6", "space_group": "C2/m", "property": "effective masses", "method": {"name": "r²SCAN+rVV10 without spin–orbit coupling or phonons, as the bare bands' conductivity masses, averaged over each edge's carriers at 300 K", "program": "The DFT code and BoltzTraP2 26.3.1"}, "notes": ["A carrier's mass is the harmonic mean over directions.", "The distance to the next band is the least at one k-point, among the states within 0.1 eV of the edge.", "The moments are held in their order, which a real crystal may have lost at 300 K. Another order, even of nearly the same energy, can halve or double a heavy mass.", "Values are capped at 50 mₑ. A heavier mass is only rough, and the interpolation's noise can make it far too light.", "In reality an actinide's 5f bands are much changed by spin–orbit coupling and by correlation, which are left out, so the figures for any edge that is made of them are only a rough guide.", "The remaining notes are on the crystal's structure and ground state.", "A partly filled 5f shell has several states in r²SCAN, and a calculation can end in one that is up to 0.1 eV per atom above the lowest, with another gap and another ranking of the magnetic orders.", "The ground state's moments on neptunium are the spins alone, without the orbital moments that spin–orbit coupling brings. The real moments on neptunium, and their order, may be quite different, or they may vanish.", "r²SCAN puts the filled 5f levels of neptunium too high and the empty ones too low, so the real gap may be much wider than r²SCAN's.", "r²SCAN+rVV10 can choose the wrong magnetic order, or give one to a crystal that really has none."], "caution": "Some of these results are doubtful; see the notes after them.", "structure": {"cell": {"a": 6.97, "b": 12.087, "c": 7.609, "beta": 107.5}, "sites": [["K", "2a", 0, 0, 0], ["K", "4g", 0, 0.3435, 0], ["Ag", "2d", 0, 0.5, 0.5], ["Np", "4h", 0, 0.1676, 0.5], ["S", "4i", 0.2172, 0, 0.7018], ["S", "8j", 0.2459, 0.323, 0.7081]], "relaxed_in": "r²SCAN+rVV10", "starting_structure": "a calculated one from the Alexandria database"}, "values": {"electron_mass_mₑ": 14, "electron_masses_by_direction_mₑ": {"along a": 5.8, "along b": 27, "normal to the ab plane": "over 50"}, "electron_density_of_states_mass_mₑ": 12, "effective_density_of_conduction_states_at_300_K_per_cm3": 1.1e+21, "distance_to_the_next_conduction_band_of_its_spin_eV": 0.01, "hole_mass_mₑ": 7.6, "hole_masses_by_direction_mₑ": {"at 6° from a": 3.4, "at 6° from the normal to the ab plane": 13, "along b": 35}, "hole_density_of_states_mass_mₑ": 9.1, "effective_density_of_valence_states_at_300_K_per_cm3": 6.9e+20, "distance_to_the_next_valence_band_of_its_spin_eV": 0.0}, "ground_state": {"method": "r²SCAN+rVV10", "program": "dft", "energy_above_hull_meV_per_atom": 29, "magnetic_order": "antiferromagnetic"}, "notes_on_the_results": {"notes": ["Electrons: 5.79 mₑ along a, 27.1 along b and 260 normal to the ab plane, with a harmonic mean of 14.1. Their density-of-states mass, with all bands and valleys, is 12.2 mₑ. At the edge's own wavevector, the next band of its spin lies 0.06 eV higher. Among the states within 0.1 eV of the edge, that vertical distance falls to about 0.01 eV.", "The gap of these bands, 0.98 eV, is well under HSE06's, 2.14, so their edges may be other states than the real ones, or have other shapes.", "The magnetic cell is twice as large as the crystal's primitive cell. That folds the bands, so the next band can be the same one, brought from another wavevector."], "on_the_method": {"known_error": "We have no test on magnets or on bands as narrow as its electrons' and holes', whose masses depend strongly on the functional, and whose real carriers often hop as small polarons."}}, "run_times": {"this_property": ["r²SCAN+rVV10 single point with band energies, 7 runs (24 atoms, 90 k-points, spin-polarised): from 3.4 min (bands at 127 k-points) to 11 min (bands at 320 k-points) on 16 vCPUs, summing to 47 min.", "BoltzTraP2, band interpolation and Boltzmann transport (24 atoms, 24 bands, 344 irreducible k-points): 5 s on 4 vCPUs (AMD EPYC).", "Together these used 13 vCPU-hours."]}}